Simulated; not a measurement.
{"material": "β-Al₀.₇₅Ga₁.₂₅O₃/β-Al₁.₂₅In₀.₂₅Ga₀.₅O₃ on β-Ga₂O₃(010)", "family": "junctions of β-Ga₂O₃'s alloys", "design": {"substrate": "beta-Ga2O3", "face": "010", "first": "beta-Al0.75Ga1.25O3", "second": "beta-Al1.25In0.25Ga0.5O3"}, "junction": "β-Al₀.₇₅Ga₁.₂₅O₃/β-Al₁.₂₅In₀.₂₅Ga₀.₅O₃ on β-Ga₂O₃(010)", "structure": "β-gallia", "substrate": "β-Ga₂O₃", "face": "(010)", "method": {"program": "dft", "version": "0.2.0 for most permittivities and relaxations of superlattices", "settings": "PAW at 520 eV. Each layer is relaxed in r²SCAN as a strained bulk crystal. Its band edges are those of a dielectric-dependent hybrid, which is PBE0 with its share of exact exchange set once to the inverse of the layer's electronic permittivity in r²SCAN. r²SCAN adds the shifts from a finer k-mesh and from spin–orbit coupling. The potentials at the atoms of an r²SCAN superlattice line up the two layers, whose middles are held while the interfaces relax, and the barriers are the mean of its two interfaces'."}, "check_against_measurements": {"summary": "The barrier for electrons was compared with 10 measured junctions of β-(Al,Ga)₂O₃ on β-Ga₂O₃ (Bhuiyan et al., 2020, 2021 and 2023; Wakabayashi et al., 2018), each a valence offset from photoemission plus measured gaps, with up to 52% Al, which was rounded to eighths. Its mean error was 0.07 eV in a value and 0.12 eV in a change between two junctions, but nine of the ten come from one laboratory and are uncertain by 0.15 to 0.2 eV, and four are on (100), which isn't offered here since its calculated value depends by up to 0.2 eV on where the alloy's cell is cut. The barrier for holes, on which the type of alignment rests, failed its check, and the face's effect, alloys with In or more Al, other substrates and the gaps are unchecked.", "properties": {"barrier for electrons": {"bar": "met", "least_change_taken_as_resolved": "0.2 eV"}}, "failed": {"barrier for holes": "an error in a change of 0.133 eV, against a bar of 0.06 and 0.125 for predicting no change"}}, "warnings": "An alloy is one small ordered cell, the interfaces are undoped, and the atoms don't vibrate. Whether a layer could be grown, or would relax its strain, separate or take another structure, is untested.", "definitions": "The barrier for electrons is the second layer's conduction edge less the first's, and that for holes is the first's valence edge less the second's. Of the four methods, the last is the result, and the only one that the check against measurements speaks of. The substrate only sets the lattice in the plane. Strain is positive under tension, against a lattice that in an alloy is interpolated linearly between calculated ones.", "barriers_from_the_first_layer_into_the_second_eV": {"r²SCAN": {"electrons": -0.004, "holes": 0.057}, "HSE06": {"electrons": -0.054, "holes": 0.053}, "dielectric-dependent hybrid": {"electrons": -0.011, "holes": 0.149}, "that hybrid with spin–orbit coupling": {"electrons": -0.011, "holes": 0.148}}, "calculated_alignment": "between straddling and staggered, as one barrier is under 0.1 eV", "layers": [{"material": "β-Al₀.₇₅Ga₁.₂₅O₃", "is_an_ordered_model_of_an_alloy": true, "strains_along_the_cell_vectors_in_the_plane_percent": [1.24, 1.39], "principal_strains_in_the_plane_percent": [1.22, 1.45], "strain_along_the_growth_percent": -1.25, "mean_bonds_A": {"Al–O": 1.943, "Ga–O": 1.996, "Ga–O in tetrahedra": 1.851}, "electronic_permittivity_r2scan": 3.47, "share_of_exact_exchange": 0.288, "orbitals_of_the_edges_r2scan": {"valence": {"O 2p": 0.985, "Ga 4p": 0.005}, "conduction": {"O 2s": 0.302, "O 2p": 0.054, "Al 3s": 0.13, "Ga 4s": 0.495, "Ga 4p": 0.018}}, "gap_eV": {"r²SCAN": 3.505, "HSE06": 4.651, "dielectric-dependent hybrid": 5.781, "that hybrid with spin–orbit coupling": 5.781}, "structure_before_relaxing_A": {"symbols": ["O", "O", "O", "O", "O", "O", "O", "O", "O", "O", "O", "O", "Al", "Al", "Al", "Ga", "Ga", "Ga", "Ga", "Ga"], "cell": [[5.809, 0.0, 0.0], [-2.925066, 11.899769, 0.0], [0.0, 0.0, 2.967325]], "positions": [[0.156354, 1.963462, 0.0], [2.764431, 2.05866, 0.0], [0.04208, 5.902285, 0.0], [2.841854, 5.997484, 0.0], [0.119503, 9.841109, 0.0], [2.72758, 9.936307, 0.0], [4.304387, 0.047599, 1.483662], [1.582036, 3.891225, 1.483662], [4.190113, 3.986423, 1.483662], [-1.306179, 7.913346, 1.483662], [1.301898, 8.008545, 1.483662], [-1.420453, 11.85217, 1.483662], [2.990452, 4.045922, 0.0], [-0.106518, 7.853848, 0.0], [1.356015, 1.903963, 1.483662], [1.527919, 9.995806, 1.483662], [4.354899, 1.070979, 0.0], [-1.470965, 10.82879, 0.0], [-0.008432, 4.878905, 1.483662], [2.892366, 7.020864, 1.483662]]}, "structure_after_relaxing_A": {"symbols": ["O", "O", "O", "O", "O", "O", "O", "O", "O", "O", "O", "O", "Al", "Al", "Al", "Ga", "Ga", "Ga", "Ga", "Ga"], "cell": [[5.809, 0.0, 0.0], [-2.925066, 11.899769, 0.0], [0.0, 0.0, 2.95376]], "positions": [[0.21836, 1.962715, 0.0], [2.754704, 2.111545, -0.0], [0.033759, 5.935364, -0.0], [2.833933, 5.91884, 0.0], [0.085036, 9.783703, 0.0], [2.744145, 9.946777, -0.0], [4.305986, 0.058262, 1.47688], [1.589529, 3.864084, 1.47688], [4.138182, 4.002829, 1.47688], [-1.268801, 7.844284, 1.47688], [1.271935, 7.977441, 1.47688], [-1.406892, 11.941722, 1.47688], [2.953981, 4.054633, -0.0], [-0.094406, 7.811038, 0.0], [1.396392, 1.922382, 1.47688], [1.501408, 10.006443, 1.47688], [4.375224, 1.144055, -0.0], [-1.46109, 10.853336, -0.0], [-0.026263, 4.848927, 1.47688], [2.89422, 7.009311, 1.47688]]}}, {"material": "β-Al₁.₂₅In₀.₂₅Ga₀.₅O₃", "is_an_ordered_model_of_an_alloy": true, "strains_along_the_cell_vectors_in_the_plane_percent": [1.15, 0.8], "principal_strains_in_the_plane_percent": [0.55, 1.26], "strain_along_the_growth_percent": -0.57, "mean_bonds_A": {"In–O": 2.133, "Al–O": 1.956, "Al–O in tetrahedra": 1.788, "Ga–O in tetrahedra": 1.842}, "electronic_permittivity_r2scan": 3.31, "share_of_exact_exchange": 0.302, "orbitals_of_the_edges_r2scan": {"valence": {"O 2p": 0.978, "Al 3p": 0.013}, "conduction": {"O 2s": 0.274, "O 2p": 0.115, "In 5s": 0.183, "In 5p": 0.007, "Al 3s": 0.153, "Al 3p": 0.016, "Ga 4s": 0.248}}, "gap_eV": {"r²SCAN": 3.557, "HSE06": 4.651, "dielectric-dependent hybrid": 5.918, "that hybrid with spin–orbit coupling": 5.919}, "structure_before_relaxing_A": {"symbols": ["O", "O", "O", "O", "O", "O", "O", "O", "O", "O", "O", "O", "In", "Al", "Al", "Al", "Al", "Al", "Ga", "Ga"], "cell": [[5.809, 0.0, 0.0], [-2.925066, 11.899769, 0.0], [0.0, 0.0, 2.988865]], "positions": [[0.156354, 1.963462, 0.0], [2.764431, 2.05866, 0.0], [0.04208, 5.902285, 0.0], [2.841854, 5.997484, 0.0], [0.119503, 9.841109, 0.0], [2.72758, 9.936307, 0.0], [4.304387, 0.047599, 1.494432], [1.582036, 3.891225, 1.494432], [4.190113, 3.986423, 1.494432], [-1.306179, 7.913346, 1.494432], [1.301898, 8.008545, 1.494432], [-1.420453, 11.85217, 1.494432], [2.990452, 4.045922, 0.0], [-0.106518, 7.853848, 0.0], [1.356015, 1.903963, 1.494432], [1.527919, 9.995806, 1.494432], [4.354899, 1.070979, 0.0], [-1.470965, 10.82879, 0.0], [-0.008432, 4.878905, 1.494432], [2.892366, 7.020864, 1.494432]]}, "structure_after_relaxing_A": {"symbols": ["O", "O", "O", "O", "O", "O", "O", "O", "O", "O", "O", "O", "In", "Al", "Al", "Al", "Al", "Al", "Ga", "Ga"], "cell": [[5.809, 0.0, 0.0], [-2.925066, 11.899769, 0.0], [0.0, 0.0, 2.987773]], "positions": [[0.133352, 1.700759, 0.0], [2.716427, 1.838043, 0.0], [0.10988, 6.065597, -0.0], [2.877985, 6.17653, -0.0], [0.094466, 9.885419, 0.0], [2.68972, 10.014821, 0.0], [4.275379, 0.016334, 1.493887], [1.431247, 3.733743, 1.493887], [4.381359, 3.947038, 1.493887], [-1.205162, 7.995172, 1.493887], [1.296515, 8.153105, 1.493887], [-1.458646, 11.726856, 1.493887], [2.957136, 4.036182, 0.0], [-0.040671, 7.960462, -0.0], [1.29331, 1.702451, 1.493887], [1.490793, 10.069649, 1.493887], [4.317387, 0.966297, 0.0], [-1.501552, 10.782545, 0.0], [0.045787, 4.989192, 1.493887], [2.934628, 7.237497, 1.493887]]}}], "superlattice": {"thicknesses_A": {"β-Al₀.₇₅Ga₁.₂₅O₃": 10.3, "β-Al₁.₂₅In₀.₂₅Ga₀.₅O₃": 10.5}, "atoms_held": [2, 5, 9, 12, 16, 19, 22, 25, 29, 32, 36, 39, 44, 47, 50, 53, 58, 61, 64, 67, 71, 74, 78, 81, 85, 88, 93, 96, 100, 103, 107, 110, 113, 116, 121, 124, 127, 130, 135, 138], "structure_before_relaxing_A": {"symbols": ["O", "O", "O", "O", "O", "O", "O", "O", "O", "O", "O", "O", "O", "O", "O", "O", "O", "O", "O", "O", "O", "O", "O", "O", "O", "O", "O", "O", "O", "O", "O", "O", "O", "O", "O", "O", "O", "O", "O", "O", "O", "O", "Al", "Al", "Al", "Al", "Al", "Al", "Al", "Al", "Al", "Al", "Ga", "Ga", "Ga", "Ga", "Ga", "Ga", "Ga", "Ga", "Ga", "Ga", "Ga", "Ga", "Ga", "Ga", "Ga", "Ga", "Ga", "Ga", "O", "O", "O", "O", "O", "O", "O", "O", "O", "O", "O", "O", "O", "O", "O", "O", "O", "O", "O", "O", "O", "O", "O", "O", "O", "O", "O", "O", "O", "O", "O", "O", "O", "O", "O", "O", "O", "O", "O", "O", "O", "O", "In", "In", "In", "Al", "Al", "Al", "Al", "Al", "Al", "Al", "Al", "Al", "Al", "Al", "Al", "Al", "Al", "Al", "Al", "Al", "Al", "Ga", "Ga", "Ga", "Ga", "Ga", "Ga", "Ga"], "cell": [[5.809, 0.0, 0.0], [-2.925066, 11.899769, 0.0], [0.0, 0.0, 20.795366]], "positions": [[0.21836, 1.962715, 0.0], [0.21836, 1.962715, 2.95376], [0.21836, 1.962715, 5.90752], [0.21836, 1.962715, 8.86128], [2.754704, 2.111545, 2.95376], [2.754704, 2.111545, 5.90752], [2.754704, 2.111545, 8.86128], [0.033759, 5.935364, 0.0], [0.033759, 5.935364, 2.95376], [0.033759, 5.935364, 5.90752], [0.033759, 5.935364, 8.86128], [2.833933, 5.91884, 2.95376], [2.833933, 5.91884, 5.90752], [2.833933, 5.91884, 8.86128], [0.085036, 9.783703, 0.0], [0.085036, 9.783703, 2.95376], [0.085036, 9.783703, 5.90752], [0.085036, 9.783703, 8.86128], [2.744145, 9.946777, 2.95376], [2.744145, 9.946777, 5.90752], [2.744145, 9.946777, 8.86128], [4.305986, 0.058262, 1.47688], [4.305986, 0.058262, 4.43064], [4.305986, 0.058262, 7.3844], [1.589529, 3.864084, 1.47688], [1.589529, 3.864084, 4.43064], [1.589529, 3.864084, 7.3844], [1.589529, 3.864084, 10.33816], [4.138182, 4.002829, 1.47688], [4.138182, 4.002829, 4.43064], [4.138182, 4.002829, 7.3844], [-1.268801, 7.844284, 1.47688], [-1.268801, 7.844284, 4.43064], [-1.268801, 7.844284, 7.3844], [-1.268801, 7.844284, 10.33816], [1.271935, 7.977441, 1.47688], [1.271935, 7.977441, 4.43064], [1.271935, 7.977441, 7.3844], [1.518174, 0.041953, 1.47688], [1.518174, 0.041953, 4.43064], [1.518174, 0.041953, 7.3844], [1.518174, 0.041953, 10.33816], [2.953981, 4.054633, 0.0], [2.953981, 4.054633, 2.95376], [2.953981, 4.054633, 5.90752], [2.953981, 4.054633, 8.86128], [-0.094406, 7.811038, 2.95376], [-0.094406, 7.811038, 5.90752], [-0.094406, 7.811038, 8.86128], [1.396392, 1.922382, 1.47688], [1.396392, 1.922382, 4.43064], [1.396392, 1.922382, 7.3844], [1.501408, 10.006443, 1.47688], [1.501408, 10.006443, 4.43064], [1.501408, 10.006443, 7.3844], [1.501408, 10.006443, 10.33816], [4.375224, 1.144055, 0.0], [4.375224, 1.144055, 2.95376], [4.375224, 1.144055, 5.90752], [4.375224, 1.144055, 8.86128], [-1.46109, 10.853336, 2.95376], [-1.46109, 10.853336, 5.90752], [-1.46109, 10.853336, 8.86128], [-0.026263, 4.848927, 1.47688], [-0.026263, 4.848927, 4.43064], [-0.026263, 4.848927, 7.3844], [2.89422, 7.009311, 1.47688], [2.89422, 7.009311, 4.43064], [2.89422, 7.009311, 7.3844], [2.89422, 7.009311, 10.33816], [0.133352, 1.700759, 11.832046], [0.133352, 1.700759, 14.819819], [0.133352, 1.700759, 17.807592], [2.716427, 1.838043, 11.832046], [2.716427, 1.838043, 14.819819], [2.716427, 1.838043, 17.807592], [2.716427, 1.838043, -0.0], [0.10988, 6.065597, 11.832046], [0.10988, 6.065597, 14.819819], [0.10988, 6.065597, 17.807592], [2.877985, 6.17653, 11.832046], [2.877985, 6.17653, 14.819819], [2.877985, 6.17653, 17.807592], [2.877985, 6.17653, -0.0], [0.094466, 9.885419, 11.832046], [0.094466, 9.885419, 14.819819], [0.094466, 9.885419, 17.807592], [2.68972, 10.014821, 11.832046], [2.68972, 10.014821, 14.819819], [2.68972, 10.014821, 17.807592], [2.68972, 10.014821, -0.0], [4.275379, 0.016334, 10.33816], [4.275379, 0.016334, 13.325933], [4.275379, 0.016334, 16.313706], [4.275379, 0.016334, 19.301479], [1.431247, 3.733743, 13.325933], [1.431247, 3.733743, 16.313706], [1.431247, 3.733743, 19.301479], [4.381359, 3.947038, 10.33816], [4.381359, 3.947038, 13.325933], [4.381359, 3.947038, 16.313706], [4.381359, 3.947038, 19.301479], [-1.205162, 7.995172, 13.325933], [-1.205162, 7.995172, 16.313706], [-1.205162, 7.995172, 19.301479], [1.296515, 8.153105, 10.33816], [1.296515, 8.153105, 13.325933], [1.296515, 8.153105, 16.313706], [1.296515, 8.153105, 19.301479], [-1.458646, 11.726856, 13.325933], [-1.458646, 11.726856, 16.313706], [-1.458646, 11.726856, 19.301479], [2.957136, 4.036182, 11.832046], [2.957136, 4.036182, 14.819819], [2.957136, 4.036182, 17.807592], [-0.040671, 7.960462, 11.832046], [-0.040671, 7.960462, 14.819819], [-0.040671, 7.960462, 17.807592], [-0.040671, 7.960462, -0.0], [1.29331, 1.702451, 10.33816], [1.29331, 1.702451, 13.325933], [1.29331, 1.702451, 16.313706], [1.29331, 1.702451, 19.301479], [1.490793, 10.069649, 13.325933], [1.490793, 10.069649, 16.313706], [1.490793, 10.069649, 19.301479], [4.317387, 0.966297, 11.832046], [4.317387, 0.966297, 14.819819], [4.317387, 0.966297, 17.807592], [-1.501552, 10.782545, 11.832046], [-1.501552, 10.782545, 14.819819], [-1.501552, 10.782545, 17.807592], [-1.501552, 10.782545, -0.0], [0.045787, 4.989192, 10.33816], [0.045787, 4.989192, 13.325933], [0.045787, 4.989192, 16.313706], [0.045787, 4.989192, 19.301479], [2.934628, 7.237497, 13.325933], [2.934628, 7.237497, 16.313706], [2.934628, 7.237497, 19.301479]]}, "structure_after_relaxing_A": {"symbols": ["O", "O", "O", "O", "O", "O", "O", "O", "O", "O", "O", "O", "O", "O", "O", "O", "O", "O", "O", "O", "O", "O", "O", "O", "O", "O", "O", "O", "O", "O", "O", "O", "O", "O", "O", "O", "O", "O", "O", "O", "O", "O", "Al", "Al", "Al", "Al", "Al", "Al", "Al", "Al", "Al", "Al", "Ga", "Ga", "Ga", "Ga", "Ga", "Ga", "Ga", "Ga", "Ga", "Ga", "Ga", "Ga", "Ga", "Ga", "Ga", "Ga", "Ga", "Ga", "O", "O", "O", "O", "O", "O", "O", "O", "O", "O", "O", "O", "O", "O", "O", "O", "O", "O", "O", "O", "O", "O", "O", "O", "O", "O", "O", "O", "O", "O", "O", "O", "O", "O", "O", "O", "O", "O", "O", "O", "O", "O", "In", "In", "In", "Al", "Al", "Al", "Al", "Al", "Al", "Al", "Al", "Al", "Al", "Al", "Al", "Al", "Al", "Al", "Al", "Al", "Al", "Ga", "Ga", "Ga", "Ga", "Ga", "Ga", "Ga"], "cell": [[5.809, 0.0, 0.0], [-2.925066, 11.899769, 0.0], [0.0, 0.0, 20.795366]], "positions": [[0.212182, 1.853891, -0.019412], [0.227491, 1.930013, 2.936446], [0.21836, 1.962715, 5.90752], [0.225681, 1.866317, 8.86702], [2.75031, 2.0992, 2.943548], [2.754704, 2.111545, 5.90752], [2.74589, 2.075546, 8.852359], [0.056968, 6.008366, 0.016019], [0.033194, 5.948067, 2.954307], [0.033759, 5.935364, 5.90752], [0.05691, 5.994651, 8.83756], [2.822928, 5.925779, 2.945762], [2.833933, 5.91884, 5.90752], [2.833965, 5.939193, 8.886582], [0.058225, 9.841553, -0.045349], [0.086716, 9.784765, 2.953558], [0.085036, 9.783703, 5.90752], [0.092882, 9.799966, 8.854185], [2.73967, 9.956383, 2.939605], [2.744145, 9.946777, 5.90752], [2.730752, 9.942799, 8.883822], [4.286365, 0.049705, 1.467228], [4.305986, 0.058262, 4.43064], [4.305155, 0.054972, 7.385543], [1.576013, 3.855141, 1.472277], [1.589529, 3.864084, 4.43064], [1.583794, 3.861399, 7.380031], [1.516635, 3.801089, 10.2218], [4.132233, 4.022601, 1.511256], [4.138182, 4.002829, 4.43064], [4.139018, 4.01252, 7.348022], [-1.277534, 7.87586, 1.471329], [-1.268801, 7.844284, 4.43064], [-1.275239, 7.858447, 7.380683], [-1.245473, 7.917596, 10.336415], [1.279388, 8.013523, 1.454104], [1.271935, 7.977441, 4.43064], [1.275209, 7.987241, 7.380676], [1.507315, -0.035745, 1.397232], [1.518174, 0.041953, 4.43064], [1.521705, 0.019764, 7.394636], [1.487146, -0.072777, 10.417879], [2.939903, 4.036874, 0.062941], [2.94682, 4.050898, 2.966101], [2.953981, 4.054633, 5.90752], [2.944845, 4.036349, 8.790976], [-0.097932, 7.831251, 2.954783], [-0.094406, 7.811038, 5.90752], [-0.085136, 7.860523, 8.847816], [1.390379, 1.864745, 1.450341], [1.396392, 1.922382, 4.43064], [1.393439, 1.8921, 7.393136], [1.515996, 10.022614, 1.438113], [1.501408, 10.006443, 4.43064], [1.50215, 10.015318, 7.387247], [1.50639, 10.041072, 10.383475], [4.350925, 1.086272, -0.045893], [4.373361, 1.132794, 2.943303], [4.375224, 1.144055, 5.90752], [4.359166, 1.116212, 8.883875], [-1.458111, 10.85569, 2.936842], [-1.46109, 10.853336, 5.90752], [-1.468341, 10.834481, 8.877994], [-0.030852, 4.873093, 1.46912], [-0.026263, 4.848927, 4.43064], [-0.028962, 4.863302, 7.388756], [2.89295, 7.015084, 1.467369], [2.89422, 7.009311, 4.43064], [2.892586, 7.011869, 7.384936], [2.909748, 7.113168, 10.315153], [0.1393, 1.791284, 11.841355], [0.133352, 1.700759, 14.819819], [0.133859, 1.756257, 17.813618], [2.731263, 1.883261, 11.838804], [2.716427, 1.838043, 14.819819], [2.726661, 1.863675, 17.810813], [2.743116, 2.065771, -0.005618], [0.060125, 5.992945, 11.80942], [0.10988, 6.065597, 14.819819], [0.067255, 6.009559, 17.841492], [2.853978, 6.155459, 11.867096], [2.877985, 6.17653, 14.819819], [2.852894, 6.155816, 17.781091], [2.828136, 5.947895, -0.037333], [0.067704, 9.854013, 11.867002], [0.094466, 9.885419, 14.819819], [0.083385, 9.866085, 17.823987], [2.7292, 9.999874, 11.910675], [2.68972, 10.014821, 14.819819], [2.691854, 10.021072, 17.795229], [2.73023, 10.018858, -0.089324], [4.288625, 0.063468, 10.392219], [4.280392, 0.022229, 13.325641], [4.275379, 0.016334, 16.313706], [4.275009, 0.007508, 19.253173], [1.450669, 3.738744, 13.312232], [1.431247, 3.733743, 16.313706], [1.511293, 3.796957, 19.418897], [4.252172, 3.973637, 10.117735], [4.376811, 3.928682, 13.303755], [4.381359, 3.947038, 16.313706], [4.244103, 3.982889, 19.520888], [-1.203381, 7.969723, 13.329991], [-1.205162, 7.995172, 16.313706], [-1.243433, 7.919747, 19.306914], [1.271991, 8.040101, 10.353391], [1.286494, 8.139597, 13.332109], [1.296515, 8.153105, 16.313706], [1.290575, 8.10377, 19.301734], [-1.450456, 11.758671, 13.344069], [-1.458646, 11.726856, 16.313706], [-1.437938, 11.79321, 19.282986], [2.98488, 4.059551, 11.772592], [2.957136, 4.036182, 14.819819], [2.978662, 4.047971, 17.85951], [-0.067557, 7.901882, 11.82414], [-0.040671, 7.960462, 14.819819], [-0.060265, 7.921957, 17.825458], [-0.085701, 7.885509, 0.000265], [1.344653, 1.810637, 10.369614], [1.305295, 1.739963, 13.340134], [1.29331, 1.702451, 16.313706], [1.3428, 1.786737, 19.28662], [1.484338, 10.05953, 13.345434], [1.490793, 10.069649, 16.313706], [1.487102, 10.041996, 19.273134], [4.337019, 1.019163, 11.866786], [4.317387, 0.966297, 14.819819], [4.328915, 0.984212, 17.790986], [-1.486356, 10.806383, 11.864216], [-1.501552, 10.782545, 14.819819], [-1.499803, 10.792362, 17.814424], [-1.482644, 10.823441, -0.038641], [0.007618, 4.911193, 10.305089], [0.048471, 4.969872, 13.334134], [0.045787, 4.989192, 16.313706], [0.005534, 4.917384, 19.345826], [2.928028, 7.240456, 13.332711], [2.934628, 7.237497, 16.313706], [2.904141, 7.124944, 19.329633]]}}, "run_times": ["r²SCAN relaxation of a strained layer in the DFT code (20 atoms): 41 s on 16 vCPUs (AMD EPYC).", "r²SCAN bands and permittivity of a strained layer in the DFT code (20 atoms): 255 s on 16 vCPUs (AMD EPYC).", "r²SCAN, HSE06, dielectric-dependent hybrid and spin–orbit levels of a strained layer in the DFT code (20 atoms): 111 s on 16 vCPUs (Intel Xeon).", "r²SCAN relaxation of a strained layer in the DFT code (20 atoms): 37 s on 16 vCPUs (AMD EPYC).", "r²SCAN bands and permittivity of a strained layer in the DFT code (20 atoms): 96 s on 16 vCPUs (AMD EPYC).", "r²SCAN, HSE06, dielectric-dependent hybrid and spin–orbit levels of a strained layer in the DFT code (20 atoms): 104 s on 16 vCPUs (AMD EPYC).", "r²SCAN relaxation of the superlattice (140 atoms): 248 s on 16 vCPUs (AMD EPYC)."]}